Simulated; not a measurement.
{"formula": "Cs3Ca2PaS6", "space_group": "C2/m", "property": "refractive index and optical absorption", "method": {"name": "r²SCAN+rVV10 by independent particles, moved to HSE06's gap, without excitons, local fields, phonons or spin–orbit coupling", "program": "dft", "known_error": "In our tests on 54 crystals with direct gaps over 1.2 eV, it missed the refractive index measured below the gap by 3% on average, while Abbe numbers were about a quarter too high, and absorption near the edge was often only half the measured."}, "notes": ["If p, d or f levels of Pa form a band edge, spin–orbit coupling mixes them, which can brighten a weak or forbidden transition, though not one that parity forbids, and can shrink the spread between polarisations. r²SCAN+rVV10 misplaces the f levels of Pa, so the transitions from or to them are unreliable.", "The onsets share the error of HSE06's gap. In our three tests on gaps that end in an empty f level, HSE06 without spin–orbit coupling lay 0 to 1.1 eV above the measured optical gap.", "Coordinates of k are in the reciprocal axes of the conventional cell.", "The remaining notes are on the crystal's structure and ground state.", "Few compounds of Pa have been made, so a missing competing phase is likelier than usual.", "The gap in r²SCAN+rVV10 is typically 20 to 30% too narrow, by our tests.", "With spin–orbit coupling a gap in r²SCAN+rVV10 is usually too narrow, so it needn't be nearer the real one than the gap without."], "caution": "Some of these results are doubtful; see the notes after them.", "structure": {"cell": {"a": 7.141, "b": 12.356, "c": 8.337, "beta": 106.45}, "sites": [["Cs", "2a", 0, 0, 0], ["Cs", "4g", 0, 0.3259, 0], ["Ca", "4h", 0, 0.166, 0.5], ["Pa", "2d", 0, 0.5, 0.5], ["S", "4i", 0.2506, 0, 0.6866], ["S", "8j", 0.2172, 0.3438, 0.6828]], "relaxed_in": "r²SCAN+rVV10", "starting_structure": "a calculated one from the Alexandria database"}, "values": {"refractive_index_at_long_wavelengths": 2.1, "electronic_permittivity": 4.4, "refractive_index_at_589_nm": 2.18, "refractive_index_at_589_nm_by_polarisation": {"perpendicular to the ab plane": 2.16, "along a": 2.19, "along b": 2.19}, "birefringence_at_long_wavelengths": 0.024, "birefringence_at_589_nm": 0.032, "abbe_number": 16, "onset_of_direct_absorption_at_1_per_μm_eV": 3.55, "onset_above_band_gap_eV": 0.07, "onset_of_direct_absorption_at_10_per_μm_eV": 3.84, "direct_absorption_at_589_nm_per_μm": 0, "efficiency_of_an_ideal_solar_cell_0.5_μm_thick_by_direct_absorption_percent": 0.8}, "ground_state": {"method": "r²SCAN+rVV10", "program": "dft", "energy_above_hull_meV_per_atom": 0, "magnetic_order": "none"}, "notes_on_the_results": {"notes": ["Every transition is moved up by 1.07 eV, which makes the least direct gap 3.49 eV, as in HSE06. That is also its band gap, to within 0.02 eV.", "The transition across r²SCAN+rVV10's least direct gap, at a point near k = (0.11, 1, 0.39), is weak: its Kane energy 2|p|²/m is 0.04 eV, as a mean over polarisations. The first transition at that point whose mean Kane energy is 1 eV or more lies 1.90 eV higher.", "Some polarisation reaches 1 per μm at 3.51 eV, and at 3.81 eV all of them do, a spread of 0.29 eV. The first polarisation lies along b and the last at 3° from c, 90° apart. In between, the strongest absorption falls back to 0.55 per μm, at 3.70 eV.", "Up to 10 eV, the mean ε₂, smoothed by 0.1 eV, has peaks of 4.0 at 4.3 eV, 6.2 at 6.0 eV and 6.7 at 8.7 eV.", "Spin–orbit coupling, which is left out, narrows the least direct gap by 0.10 eV, and may move the onsets by as much."]}, "run_times": {"this_property": ["HSE06 single point with band energies (12 atoms, 30 k-points, bands at 7 k-points): 2.8 min on 16 vCPUs (AMD EPYC).", "r²SCAN+rVV10 single point with independent-particle optics (12 atoms, 48 k-points, 133 bands, k·p interpolation between the k-points): 75 s on 4 vCPUs (AMD EPYC).", "r²SCAN+rVV10 single point with independent-particle optics (12 atoms, 48 k-points, 1 k-point for the optics, 45 empty bands): 42 s on 4 vCPUs (Intel Xeon).", "Together these used 52 vCPU-minutes."]}}